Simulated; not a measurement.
{"formula": "La2Rh2GeSi", "space_group": "P4mm", "property": "relaxed structure and formation energy", "method": {"name": "r²SCAN", "program": "dft", "known_error": "On alloys and other crystals with few anions or none in our tests, it missed measured formation enthalpies by 0.05 eV per atom and volumes by 1.5% on average. Its competing phases and elements may have used any of our builds. Put on one zero, their energies agreed within 0.13 meV per atom in nine of ten, but about one magnetic run in fifty ended in another state."}, "notes": ["A learned potential took the relaxation's first steps, and DFT finished it. No distortion of lower symmetry was looked for, except any that an order of spins or orbitals brings, so the crystal may be unstable against one.", "The hull is built from a list of measured and predicted phases of these elements, in the same method. Most of those were relaxed by a learned potential and then loosely by DFT, which in a few left the potential's cell as it was.", "In our tests the cohesive energies of 22 transition metals missed by 0.4 eV per atom on average, and a compound carries its elements' errors in proportion.", "The states at the Fermi level are averaged over about 0.1 eV.", "A label such as La1 counts that element's sites, in the structure's order.", "The formation energy is relative to double hcp La, fcc Rh, diamond Ge and diamond Si.", "Our list of phases has no other structure of this formula, so none was compared."], "values": {"formation_energy_eV_per_atom": -0.963, "energy_above_hull_meV_per_atom": 81, "cohesive_energy_eV_per_atom": 5.51, "band_gap_eV": 0.0, "states_at_fermi_level_per_eV_per_atom": 0.45, "unenhanced_sommerfeld_coefficient_mJ_per_K2_per_mol_of_atoms": 1.07, "density_g_per_cm3": 7.44, "volume_Å3_per_atom": 21.72, "magnetic_order": "none", "dimensions_of_bonding": 3, "is_polar": true, "nearest_neighbours_Å": {"Rh–Si": 2.44, "Rh–Ge": 2.54, "La–Ge": 3.1, "La–Rh": 3.11}, "neighbours": {"La1": "4 Rh at 3.11 Å, 4 Si at 3.13 Å and 2 Ge at 3.73 and 3.77 Å", "La2": "4 Ge at 3.10 Å, 4 Rh at 3.19 Å and 2 Si at 3.68 and 3.82 Å", "Rh": "2 Si at 2.44 Å, 2 Ge at 2.54 Å, 4 Rh at 2.95 Å and 4 La (2 at 3.11 and 2 at 3.19 Å)", "Ge": "4 Rh at 2.54 Å and 6 La (4 at 3.10, 1 at 3.73 and 1 at 3.77 Å)", "Si": "4 Rh at 2.44 Å and 6 La (4 at 3.13, 1 at 3.68 and 1 at 3.82 Å)"}, "lowest_mixture_of_other_formulas": [{"formula": "LaRh2Si", "space_group": "Cmcm", "share_of_atoms": 0.333, "formation_energy_eV_per_atom": -1.071, "structure_is_by_analogy": true}, {"formula": "La4Ge3", "space_group": "I-43d", "share_of_atoms": 0.292, "formation_energy_eV_per_atom": -0.974, "structure_is_by_analogy": true}, {"formula": "LaRh3Si2", "space_group": "Imma", "share_of_atoms": 0.25, "formation_energy_eV_per_atom": -1.118, "structure_is_from": "the Materials Project"}, {"formula": "LaRhGe", "space_group": "P2_1/c", "share_of_atoms": 0.125, "formation_energy_eV_per_atom": -0.985, "structure_is_from": "Alexandria"}], "energy_above_that_mixture_meV_per_atom": 81}, "structure": {"cell": {"a": 4.167, "c": 7.507}, "sites": [["La", "1a", 0, 0, 0], ["La", "1b", 0.5, 0.5, 0.3701], ["Rh", "2c", 0.5, 0, 0.6916], ["Ge", "1a", 0, 0, 0.4972], ["Si", "1b", 0.5, 0.5, 0.8607]], "relaxed_in": "r²SCAN", "before_relaxation": {"source": "a calculated one from the Open Quantum Materials Database", "space_group": "P4mm", "cell": {"a": 4.193, "c": 7.4}, "sites": [["La", "1a", 0, 0, 0], ["La", "1b", 0.5, 0.5, 0.3626], ["Rh", "2c", 0.5, 0, 0.6879], ["Ge", "1a", 0, 0, 0.4873], ["Si", "1b", 0.5, 0.5, 0.8623]]}}, "notes_on_the_results": {"notes": ["No lower state came from starting with parallel or opposed spins. The first, coarse run had moments, which died in the relaxation."]}, "run_times": {"relaxation_and_ground_state": ["The learned potential PET-MAD, first guess at the structure, which DFT may not use (6 atoms): 13 s on 4 vCPUs (AMD EPYC).", "r²SCAN single point, 11 runs: from 8 s (6 atoms, 294 k-points, light settings) to 42 s (12 atoms, 144 k-points, spin-polarised, light settings) on 4 vCPUs (AMD EPYC), summing to 3.5 min.", "r²SCAN single point (12 atoms, 144 k-points, spin-polarised, light settings): 22 s on 16 vCPUs (AMD EPYC).", "r²SCAN relaxation, 2 runs (6 atoms, 294 k-points, spin-polarised, 6 steps): 15 to 17 s each on 16 vCPUs (AMD EPYC).", "r²SCAN single point with band energies (6 atoms, 384 k-points, bands at 165 k-points): 17 s on 4 vCPUs (AMD EPYC).", "Together these used 30 vCPU-minutes."]}}